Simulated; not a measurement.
{"formula": "SrGe2B2O8", "space_group": "Pnma", "property": "electric field gradients and quadrupole couplings", "method": {"name": "r²SCAN", "program": "dft", "known_error": "In our tests on 74 crystals, 83 quadrupole couplings of various elements lay typically 10% from the measured ones, and within 25% four times in five, though small ones can be far off."}, "notes": ["The gradients are for atoms at rest. Vzz is the tensor's principal value of largest size. A coupling is the size of eQVzz/h, for the isotope's tabulated quadrupole moment Q (Stone, IAEA, INDC(NDS)-0833, 2021). A site's number counts its element's sites in the structure's order.", "The remaining notes are on the crystal's structure and ground state.", "The gap in r²SCAN is typically 20 to 30% too narrow, by our tests."], "caution": "Some of these results are doubtful; see the notes after them.", "values": {"sites": {"Sr": {"Vzz_1e21_V_per_m2": 3.1, "asymmetry": 0.51, "isotope": "87Sr", "quadrupole_coupling_size_MHz": 22.8, "highest_NQR_line_MHz": 3.72}, "Ge": {"Vzz_1e21_V_per_m2": -2.62, "asymmetry": 0.89, "isotope": "73Ge", "quadrupole_coupling_size_MHz": 12.4, "highest_NQR_line_MHz": 1.93}, "B": {"Vzz_1e21_V_per_m2": -0.43, "asymmetry": 0.7, "Vzz_axis": "at 15° to its shortest bond (to O)", "isotope": "11B", "quadrupole_coupling_size_MHz": 0.418, "highest_NQR_line_MHz": 0.225}, "O1": {"Vzz_1e21_V_per_m2": 10.3, "asymmetry": 0.38, "isotope": "17O", "quadrupole_coupling_size_MHz": 6.36, "highest_NQR_line_MHz": 1.86}, "O2": {"Vzz_1e21_V_per_m2": 11.5, "asymmetry": 0.59, "isotope": "17O", "quadrupole_coupling_size_MHz": 7.13, "highest_NQR_line_MHz": 2.02}, "O3": {"Vzz_1e21_V_per_m2": 11.1, "asymmetry": 0.6, "isotope": "17O", "quadrupole_coupling_size_MHz": 6.88, "highest_NQR_line_MHz": 1.94}, "O4": {"Vzz_1e21_V_per_m2": 10.9, "asymmetry": 0.55, "isotope": "17O", "quadrupole_coupling_size_MHz": 6.74, "highest_NQR_line_MHz": 1.92}, "O5": {"Vzz_1e21_V_per_m2": 11.6, "asymmetry": 0.56, "isotope": "17O", "quadrupole_coupling_size_MHz": 7.17, "highest_NQR_line_MHz": 2.04}}}, "structure": {"cell": {"a": 8.271, "b": 8.116, "c": 9.175}, "sites": [["Sr", "4c", 0.1117, 0.25, 0.0702], ["Ge", "8d", 0.052, 0.0528, 0.6898], ["B", "8d", 0.2408, 0.0859, 0.4183], ["O", "4c", 0.3075, 0.25, 0.4357], ["O", "4c", 0.4697, 0.25, 0.8288], ["O", "8d", 0.108, 0.0862, 0.3145], ["O", "8d", 0.1246, 0.0267, 0.8674], ["O", "8d", 0.1951, 0.0038, 0.558]], "relaxed_in": "r²SCAN", "starting_structure": "a measured one from the Crystallography Open Database"}, "ground_state": {"method": "r²SCAN", "program": "dft", "energy_above_hull_meV_per_atom": 6, "magnetic_order": "none"}, "notes_on_the_results": {"notes": ["By Löwdin's projections, B's p orbital along the axis of Vzz holds 0.60 electrons, and the two across it 0.58 each on average. These counts move charge from anions to cations, so they compare only between sites with like neighbours, and to about 0.03 electron. In our tests an imbalance of under 0.2 electron followed the gradient poorly.", "Where the asymmetry is near 1, Vzz's sign and axis say little."]}, "run_times": {"this_property": ["r²SCAN single point with electric field gradients (52 atoms, 72 k-points): 21 s on 16 vCPUs (AMD EPYC).", "r²SCAN single point (52 atoms, 72 k-points): 30 s on 16 vCPUs (AMD EPYC).", "Together these used 14 vCPU-minutes."]}}